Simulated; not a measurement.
{"formula": "Sr3Rh2Au2Ge4", "space_group": "Immm", "property": "electric field gradients and quadrupole couplings", "method": {"name": "r²SCAN", "program": "dft", "known_error": "These runs use's own PAW data, which differ from the ground state's."}, "notes": ["The gradients are for atoms at rest. Vzz is the tensor's principal value of largest size. A coupling is the size of eQVzz/h, for the isotope's tabulated quadrupole moment Q (Stone, IAEA, INDC(NDS)-0833, 2021). A site's number counts its element's sites in the structure's order.", "Spin–orbit coupling is left out, which can move the gradients at and beside Au. In our tests it moved some heavy elements' by next to nothing, and Bi's in Bi₂Se₃ by over half."], "caution": "Some of these results are doubtful; see the notes after them.", "values": {"sites": {"Sr1": {"Vzz_1e21_V_per_m2": 0.63, "asymmetry": 0.61, "isotope": "87Sr", "quadrupole_coupling_size_MHz": 4.62, "highest_NQR_line_MHz": 0.747}, "Sr2": {"Vzz_1e21_V_per_m2": -1.83, "asymmetry": 0.65, "isotope": "87Sr", "quadrupole_coupling_size_MHz": 13.5, "highest_NQR_line_MHz": 2.17}, "Rh": {"Vzz_1e21_V_per_m2": null}, "Au": {"Vzz_1e21_V_per_m2": 39.9, "asymmetry": 0.1, "Vzz_axis": "along a", "isotope": "197Au", "quadrupole_coupling_size_MHz": 528, "highest_NQR_line_MHz": 264}, "Ge1": {"Vzz_1e21_V_per_m2": 4.23, "asymmetry": 0.61, "isotope": "73Ge", "quadrupole_coupling_size_MHz": 20.1, "highest_NQR_line_MHz": 3.24}, "Ge2": {"Vzz_1e21_V_per_m2": 1.4, "asymmetry": 0.28, "isotope": "73Ge", "quadrupole_coupling_size_MHz": 6.64, "highest_NQR_line_MHz": 1.1}}}, "structure": {"cell": {"a": 4.315, "b": 4.362, "c": 25.59}, "sites": [["Sr", "2a", 0, 0, 0], ["Sr", "4j", 0.5, 0, 0.3516], ["Rh", "4i", 0, 0, 0.2496], ["Au", "4j", 0.5, 0, 0.1003], ["Ge", "4i", 0, 0, 0.4519], ["Ge", "4j", 0.5, 0, 0.2025]], "relaxed_in": "r²SCAN", "starting_structure": "a calculated one from the Open Quantum Materials Database"}, "ground_state": {"method": "r²SCAN", "program": "dft", "energy_above_hull_meV_per_atom": 5, "magnetic_order": "none"}, "notes_on_the_results": {"notes": ["In 10²¹ V/m², Vzz comes out as −0.7 (asymmetry 0.47) at Rh. That isn't given as a value, since it changes much with the k-points.", "By Löwdin's projections in the DFT code, Au's d orbitals hold 9.60 electrons, and dxy + dx²−y² − (dxz + dyz)/2 − dz² is −0.06, with z along the axis of Vzz. These counts move charge from anions to cations, so they compare only between sites with like neighbours, and to about 0.03 electron. A positive imbalance makes Vzz more positive, but uneven p orbitals, which aren't counted, often outweigh it.", "The gradient at Au is less sure than the known error says. Those of linear gold(I) were 11 to 38% too small, and those of square-planar gold(III) up to 1.9 mm/s off, most of all where the measured one is near zero.", "At Sr1, Sr2, Ge1 and Ge2, a coarser mesh of k-points may change the gradient by up to a quarter, or by 0.04 × 10²¹ V/m² where it is small."]}, "run_times": {"this_property": ["r²SCAN single point with electric field gradients (11 atoms, 880 k-points): 84 s on 4 vCPUs (Intel Xeon).", "r²SCAN single point with electric field gradients on a coarser k-mesh as a check (11 atoms, 400 k-points): 44 s on 4 vCPUs (Intel Xeon).", "r²SCAN single point (11 atoms, 400 k-points): 60 s on 4 vCPUs (AMD EPYC).", "Together these used 13 vCPU-minutes."]}}